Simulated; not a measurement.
{"material": "amorphous In₆₇Sn₃₃ oxide", "nominal_atomic_percent": {"In": 25.14, "O": 62.48, "Sn": 12.38}, "how_its_cells_were_made": "The learned potential PET-MAD-S 1.6 cooled 6 melts of about 100 atoms (starting temperature 3700 to 4100 K) at 81 to 91 K/ps, with its pressure corrected to DFT's, to 45% of their starting temperature, and then to 300 K in a few ps. VASP, in r²SCAN+rVV10 without spin, then relaxed each glass's atoms and volume at 0 K. Springs kept the hot anions from pairing. So fast a quench leaves more disorder than a real glass has, and the composition may really crystallise or unmix.", "cell": "Number 6 of 6. One cell's values scatter about the glass's.", "atoms_in_the_cell": {"In": 24, "O": 60, "Sn": 12}, "structure": {"method": "A learned potential's quench, last relaxed in r²SCAN+rVV10 by our DFT code.", "cubic_cell_side_angstrom": 10.887, "positions_angstrom": {"In": [[9.63, 4.89, 5.59], [8.42, 0.53, 1.17], [6.22, 8.87, 1.74], [9.85, 5.52, 9.27], [6.22, 2.88, 0.98], [1.21, 2.84, 0.36], [9.75, 2.35, 3.39], [0.74, 10.44, 1.42], [9.37, 9.03, 3.37], [4.93, 10.74, 6.8], [1.72, 0.65, 8.9], [4.2, 4.15, 5.29], [1.8, 4.37, 2.93], [9.27, 8.38, 10.3], [1.61, 6.21, 5.61], [7.45, 8.22, 6.58], [5.5, 8.29, 9.37], [1.86, 7.95, 8.39], [9.83, 5.69, 2.37], [9.54, 1.92, 6.59], [6.82, 4.97, 7.29], [3.84, 7.35, 3.19], [3.71, 10.57, 0.59], [1.8, 1.88, 5.77]], "O": [[7.3, 1.61, 10.59], [5.23, 6.08, 5.24], [0.77, 9.77, 8.5], [0.27, 4.01, 9.76], [8.98, 0.34, 7.74], [4.34, 9.7, 2.58], [2.25, 4.01, 6.27], [5.61, 9.01, 5.71], [8.38, 1.5, 4.85], [6.08, 3.86, 4.29], [0.73, 8.17, 6.4], [10.81, 2.82, 5.14], [0.19, 5.64, 4.3], [7.71, 10.0, 2.51], [5.84, 7.15, 2.83], [2.86, 3.9, 1.12], [5.23, 6.39, 10.31], [3.49, 1.16, 10.0], [10.47, 8.6, 1.14], [3.03, 2.61, 4.12], [0.69, 2.14, 7.7], [6.61, 4.84, 1.65], [8.57, 3.72, 6.97], [3.02, 5.51, 4.05], [0.82, 5.9, 1.66], [7.28, 7.89, 10.88], [7.87, 2.25, 2.28], [9.0, 8.24, 8.11], [5.48, 9.78, 10.84], [3.31, 1.3, 7.37], [2.84, 0.02, 5.06], [3.25, 6.87, 1.3], [5.97, 1.32, 8.07], [7.77, 5.29, 9.12], [9.1, 5.86, 0.39], [0.18, 3.35, 2.13], [2.09, 9.28, 0.17], [8.48, 7.11, 3.11], [3.82, 8.94, 7.97], [8.99, 9.14, 5.48], [2.38, 6.46, 9.85], [2.97, 8.05, 4.94], [2.93, 3.8, 9.21], [6.56, 9.67, 8.13], [7.85, 6.15, 5.75], [0.31, 0.02, 5.92], [6.0, 7.0, 7.7], [0.64, 9.13, 3.35], [2.91, 6.48, 7.2], [5.31, 0.96, 4.96], [5.09, 3.83, 7.22], [8.69, 4.45, 3.68], [5.35, 1.6, 2.38], [0.1, 7.3, 9.7], [0.05, 5.43, 7.35], [10.07, 0.46, 2.46], [2.46, 0.73, 1.98], [0.62, 1.0, 10.68], [8.72, 10.34, 10.32], [5.21, 3.7, 10.27]], "Sn": [[4.47, 2.52, 8.7], [7.42, 0.32, 9.06], [1.5, 9.48, 5.05], [4.45, 7.53, 6.43], [3.68, 5.21, 10.71], [3.85, 0.75, 3.46], [7.1, 5.88, 0.04], [1.37, 7.4, 0.54], [1.35, 4.05, 8.05], [6.7, 1.98, 3.97], [10.14, 9.59, 7.13], [6.97, 5.75, 3.82]]}}, "density": {"method": "The volume that VASP's r²SCAN+rVV10 gave after the learned potential's quench.", "known_error": "It was 4% from the measured density (root mean square) in 45 oxide glasses and dense films.", "g_per_cm3": 6.61}, "thermal_conductivity": {"method": "Calculated by the harmonic theory of Allen and Feldman, in r²SCAN+rVV10 without spin, by our plane-wave PAW DFT code. That relaxed the cell's atoms again at its volume, to 0.003 eV/Å, and found its force constants by perturbation theory, at 500 eV and Γ. They were interpolated to 4×4×4 wavevectors, with the long-ranged forces of the Born charges. A mode's diffusivity sums its couplings to the others by the heat flux, and we gave that sum's delta function a Gaussian's standard deviation of 1 meV, which is four spacings of the lower half of the modes. The modes have Bose–Einstein statistics, and the structure is frozen at every temperature. Anharmonicity, the long free paths of sound waves, any electrons' heat and a film's interfaces are left out.", "known_error": "It usually reads low, and it failed its check on films. For about 55 bulk oxide glasses at room temperature, it gave a median 0.8 of the measured value, and 0.65 to 1.1 for eight in ten. About a quarter of those were measured as diffusivities, which we multiplied by our own heat capacities. For 19 oxide and nitride films the median was 0.8 too, but that range was 0.5 to 1.6, and it predicted the changes between one laboratory's films no better than assuming none. In–Zn and In–Ga–Zn oxides read 0.45 to 0.75, and no oxide of Hf or Zr could be checked. Other temperatures are nearly unchecked, and the cold values can be much lower still, as Si₃N₄'s was at 100 K.", "at_300_k_w_per_m_k": 0.781, "along_x_y_and_z_at_300_k_w_per_m_k": [0.828, 0.725, 0.79], "by_temperature_w_per_m_k": {"100 K": 0.441, "150 K": 0.575, "200 K": 0.67, "250 K": 0.735, "300 K": 0.781, "400 K": 0.837, "500 K": 0.867, "600 K": 0.884}}, "dielectric_response": {"method": "Perturbation theory in r²SCAN+rVV10 by our DFT code, on a shifted 2×2×2 mesh, with the ions' part from the harmonic modes at Γ. One soft mode can dominate that part in a cell.", "known_error": "These weren't themselves checked against measurements. In 356 oxide cells both constants were a median 2% above those of a method in VASP, whose static constant erred by about 25% against measured oxides. That one was 1.6 to 1.8 times too high for five of nine films with much La or Zr, and only 0.4 to 0.6 of the four highest measured constants, those of Nb₂O₅, SrTa₂O₆, LaLuO₃ and a bismuth borate.", "electronic_dielectric_constant": 4.31, "static_dielectric_constant": 20.8, "mean_born_charges_e": {"In": 3.28, "O": -2.11, "Sn": 4.0}}, "run_times": ["r²SCAN+rVV10 relaxation, perturbation theory with a field and Allen–Feldman sums in our DFT code (96 atoms): 569 s on 16 vCPUs (AMD EPYC)."]}